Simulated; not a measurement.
{"formula": "Bi3GeS6", "space_group": "Cmc2_1", "property": "Bader charges", "method": {"name": "r²SCAN+rVV10, with Bader's analysis of the density", "program": "our DFT code", "known_error": "In our tests on over 100 crystals, our DFT code's and VASP's mean charges of an element differed by 0.01 e in the median, and by about 0.3 e at most, in perchlorates, where our DFT code's match a calculation with all the electrons."}, "notes": ["A Bader charge is not an oxidation state: in a salt it's usually smaller, and in an alloy it also counts how the atoms share the space.", "Our own script averages the atoms' charges, and gives any maximum of the density on a bond between two like atoms of a non-metal or metalloid to those atoms.", "Electrons between the atoms, as in an electride, count as an atom's unless the density has a maximum there.", "The values leave out spin–orbit coupling."], "structure": {"cell": {"a": 11.039, "b": 13.769, "c": 6.585}, "sites": [["Bi", "4a", 0, 0.0979, 0], ["Bi", "8b", 0.1899, 0.4015, 0.0933], ["Ge", "4a", 0, 0.3005, 0.626], ["S", "4a", 0, 0.279, 0.2929], ["S", "4a", 0, 0.4538, 0.7447], ["S", "8b", 0.1603, 0.0275, 0.3008], ["S", "8b", 0.1632, 0.2348, 0.7847]], "relaxed_in": "r²SCAN+rVV10", "starting_structure": "a calculated one from the Alexandria database"}, "values": {"mean_charges_e": {"Bi": 1.32, "Ge": 1.33, "S": -0.88}, "mean_basin_volumes_Å3": {"Bi": 23.3, "Ge": 14.1, "S": 27.7}}, "ground_state": {"method": "r²SCAN+rVV10", "program": "our DFT code", "energy_above_hull_meV_per_atom": 100, "magnetic_order": "none"}, "notes_on_the_results": {"notes": ["The remaining notes are on the crystal's structure and ground state.", "Spin–orbit coupling takes the ground state's density of states at the Fermi level from 0.42 to 0.27 per eV per atom."]}, "run_times": {"this_property": ["Our DFT code, r²SCAN+rVV10 single point with Bader charges (20 atoms, 192 k-points): 30 s on 16 vCPUs (AMD EPYC)."]}}